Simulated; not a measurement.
{"formula": "C32H30N10O4S2", "space_group": "P-1", "property": "effective masses", "method": {"name": "r²SCAN+rVV10 without spin–orbit coupling or phonons, as the bare bands' conductivity masses, averaged over each edge's carriers at 300 K", "program": "The DFT code and BoltzTraP2 26.3.1"}, "notes": ["A carrier's mass is the harmonic mean over directions.", "The distance to the next band is the least at one k-point, among the states within 0.1 eV of the edge.", "A density-of-states mass gives the effective density of states at 300 K, and can lie under the conductivity mass where a band isn't parabolic.", "Values are capped at 50 mₑ. A heavier mass is only rough, and the interpolation's noise can make it far too light.", "Coordinates of k are in the reciprocal axes of the conventional cell.", "The remaining notes are on the crystal's structure and ground state.", "In a crystal of molecules, the gap in r²SCAN+rVV10 was typically 35 to 45% narrower than by G₀W₀ in our tests."], "caution": "Some of these results are doubtful; see the notes after them.", "values": {"electron_mass_mₑ": 6.3, "electron_masses_by_direction_mₑ": {"at 2° from [110]": 2.2, "at 15° from [1−10]": "over 50", "normal to the ab plane": "over 50"}, "electron_density_of_states_mass_mₑ": 7.2, "effective_density_of_conduction_states_at_300_K_per_cm3": 4.8e+20, "conduction_bottom_at": "zone-boundary point k = (0, 0, 0.5)", "distance_to_the_next_conduction_band_eV": 0.44, "hole_mass_mₑ": 28, "hole_masses_by_direction_mₑ": {"at 6° from b": 14, "at 20° from the normal to the ab plane": 32, "at 21° from a": "over 50"}, "hole_density_of_states_mass_mₑ": 13, "effective_density_of_valence_states_at_300_K_per_cm3": 1.2e+21, "valence_top_at": "zone-boundary point k = (0, 0.5, 0)", "distance_to_the_next_valence_band_eV": 0.0}, "structure": {"cell": {"a": 5.706, "b": 7.642, "c": 18.096, "alpha": 101.28, "beta": 97.68, "gamma": 101.47}, "sites": [["C", "2i", 0.009, 0.139, 0.3731], ["C", "2i", 0.0027, 0.7294, 0.4773], ["C", "2i", 0.0003, 0.7577, 0.917], ["C", "2i", 0.1777, 0.333, 0.9822], ["C", "2i", 0.1878, 0.3359, 0.4879], ["C", "2i", 0.2007, 0.336, 0.0597], ["C", "2i", 0.1892, 0.9349, 0.5971], ["C", "2i", 0.204, 0.8427, 0.0403], ["C", "2i", 0.2, 0.8681, 0.52], ["C", "2i", 0.3076, 0.7382, 0.2623], ["C", "2i", 0.3007, 0.4212, 0.7591], ["C", "2i", 0.3416, 0.5987, 0.2979], ["C", "2i", 0.3312, 0.2789, 0.7931], ["C", "2i", 0.3985, 0.9358, 0.4828], ["C", "2i", 0.4727, 0.802, 0.2179], ["C", "2i", 0.4577, 0.4809, 0.7102], ["H", "2i", 0.004, 0.3277, 0.5829], ["H", "2i", 0.0189, 0.0907, 0.3133], ["H", "2i", 0.0005, 0.7646, 0.8578], ["H", "2i", 0.1561, 0.8015, 0.2696], ["H", "2i", 0.1512, 0.4862, 0.7679], ["H", "2i", 0.2159, 0.549, 0.3332], ["H", "2i", 0.2007, 0.2284, 0.8271], ["H", "2i", 0.3253, 0.4035, 0.9587], ["H", "2i", 0.3395, 0.444, 0.5213], ["H", "2i", 0.3322, 0.0441, 0.6339], ["H", "2i", 0.3645, 0.4074, 0.1005], ["H", "2i", 0.3077, 0.6891, 0.6903], ["H", "2i", 0.3751, 0.8739, 0.4222], ["H", "2i", 0.4573, 0.3417, 0.3584], ["H", "2i", 0.4481, 0.9869, 0.9327], ["O", "2i", 0.2449, 0.0587, 0.2068], ["O", "2i", 0.3125, 0.8777, 0.7969], ["N", "2i", 0.0231, 0.7546, 0.0685], ["N", "2i", 0.1961, 0.2734, 0.4142], ["N", "2i", 0.2032, 0.8477, 0.9665], ["N", "2i", 0.4161, 0.9372, 0.0893], ["N", "2i", 0.4106, 0.6046, 0.6695], ["S", "2i", 0.4514, -0.0036, 0.1839]], "relaxed_in": "r²SCAN+rVV10", "starting_structure": "a measured one from the Crystallography Open Database"}, "ground_state": {"method": "r²SCAN+rVV10", "program": "dft", "energy_above_hull_meV_per_atom": 232, "magnetic_order": "none"}, "notes_on_the_results": {"notes": ["Electrons, whose edge lies at the zone-boundary point k = (0, 0, 0.5): 2.18 mₑ at 2° from [110], 53 at 15° from [1−10] and over 100000 normal to the ab plane, with a harmonic mean of 6.29. Their density-of-states mass, with all bands and valleys, is 7.18 mₑ. At the edge's own wavevector, the next band lies 0.83 eV higher. Among the states within 0.1 eV of the edge, that vertical distance falls to about 0.44 eV.", "Holes, whose edge lies at the zone-boundary point k = (0, 0.5, 0): 13.8 mₑ at 6° from b, 32.4 at 20° from the normal to the ab plane and 310 at 21° from a, with a harmonic mean of 28.1. Their density-of-states mass, with all bands and valleys, is 12.9 mₑ. At the edge's own wavevector, the next band lies 0.05 eV lower. Among the states within 0.1 eV of the edge, that vertical distance falls to zero.", "HSE06 puts the conduction bottom at zone-boundary point k = (0.5, −0.5, 0), so the electrons' masses may differ from these.", "The remaining notes are on the crystal's structure and ground state.", "Its volume ends 5% smaller than in the measured structure from which it began. The calculation leaves out thermal and zero-point expansion."], "on_the_method": {"known_error": "We have no test on crystals of molecules or on bands as narrow as its electrons' and holes', whose masses depend strongly on the functional, and whose real carriers often hop as small polarons."}}, "run_times": {"this_property": ["r²SCAN+rVV10 single point with band energies, 4 runs (78 atoms, 18 k-points): from 42 s (bands at 42 k-points) to 2.6 min (bands at 320 k-points) on 16 vCPUs (Intel Xeon), summing to 6.4 min.", "BoltzTraP2, band interpolation and Boltzmann transport (78 atoms, 4 bands, 292 irreducible k-points): 3 s on 4 vCPUs (AMD EPYC).", "Together these used 1.7 vCPU-hours."]}}